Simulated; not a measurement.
{"formula": "Zn2GaAsO6", "space_group": "C2/c", "property": "spin–orbit splittings at the band edges", "method": {"name": "r²SCAN with spin–orbit coupling", "program": "dft", "known_error": "In our tests on 11 semiconductors with no atom heavier than tellurium, r²SCAN's split-off energies were typically 5% under the measured ones (in Carrier and Wei, arXiv:cond-mat/0403409), while its gaps are usually too narrow, and its spin splittings have had only one test against measurement (Sakano et al., arXiv:1205.3005)."}, "notes": ["The bands, and so the gap, were made self-consistent with spin–orbit coupling, with no atom moved.", "The crystal has an inversion, which with time reversal keeps every level twofold, so no band's spins are split.", "Coordinates of k are in the reciprocal axes of the conventional cell.", "The remaining notes are on the crystal's structure and ground state.", "The gap in r²SCAN is typically 20 to 30% too narrow, by our tests."], "structure": {"cell": {"a": 9.515, "b": 8.683, "c": 5.108, "beta": 97.12}, "sites": [["Zn", "8f", 0.1846, 0.0968, 0.293], ["Ga", "4e", 0, 0.4123, 0.25], ["As", "4e", 0, 0.7642, 0.25], ["O", "8f", 0.102, 0.2611, 0.0728], ["O", "8f", 0.1066, 0.4097, 0.6214], ["O", "8f", 0.123, 0.1034, 0.6436]], "relaxed_in": "r²SCAN", "starting_structure": "a calculated one from the Alexandria database"}, "values": {"r²SCAN_gap_without_the_coupling_eV": 2.67, "r²SCAN_gap_with_the_coupling_eV": 2.67, "valence_top_at": "near k = (0.12, 0.12, −0.21)", "conduction_bottom_at": "Γ", "valence_spin_splitting_meV": 0, "valence_spin_splitting_coefficient_α_eV_Å": 0, "conduction_spin_splitting_meV": 0, "conduction_spin_splitting_coefficient_α_eV_Å": 0}, "ground_state": {"method": "r²SCAN", "program": "dft", "energy_above_hull_meV_per_atom": 37, "magnetic_order": "none"}, "notes_on_the_results": {"notes": ["Without the coupling, neither edge is a threefold level that lies clear of the other bands, so no split-off energy is given."]}, "run_times": {"this_property": ["r²SCAN+SOC single point with band energies (20 atoms, 48 k-points, with a search for the band edges over many further k-points): 17 s on 16 vCPUs (AMD EPYC)."]}}